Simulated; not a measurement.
{"formula": "TlNbV2O8", "space_group": "Pnma", "property": "orbital make-up of the electronic states", "method": {"name": "r²SCAN, with Löwdin's projections of the states", "program": "our DFT code", "known_error": "In our tests on 61 crystals, our DFT code and VASP agreed within 0.05 eV on a centre and 1 point on a share nine times in ten, but another choice of orbitals often changes a share by 10 to 60% of itself, and typically moves a centre by 0.1 eV, or by 0.3 for an early metal's d and 0.7 for a metal's p."}, "notes": ["Our DFT code projects the states on free atoms' orbitals, made orthogonal by Löwdin's method, and our own script averages over energy, so counts and shares are approximate.", "A shell's centre is the mean energy of the middle 80% of its filled states, over all its element's atoms, and its marks are the means around their 10% and 90% points. Its count includes its share of the bonds, so a formally empty shell has one too.", "What a shell has below the lowest energy that is counted, as in the 2s bands of N, O and F, is left out, so its count can be short.", "Energies are from the valence-band top, and states are counted down to −12 eV, or −17 for Tl 6s. A shell may have gaps between its marks, so its centre is a mean and needn't be a level. Weight in a distant band can pull a mark far out, and the centre too.", "The shares of the highest filled and the lowest empty state are means over any states that are degenerate with them. Those within 0.3 eV can differ, since a flatter band nearby can outweigh that state.", "The rest of the states lies in shells that aren't named, such as most elements' outer s, or in no orbital, as between the atoms. Most metals' empty p shells aren't projected on, so their neighbours' counts and shares take in part of that weight.", "These states are calculated without spin–orbit coupling, which would split Tl 6p.", "The remaining notes are on the crystal's structure and ground state.", "In our tests on thirteen oxides of pentavalent V, the gap in r²SCAN was from 13% narrower than the measured one to 30% wider, and more often wider."], "values": {"filled_shells": {"Tl 6s": {"electrons_per_atom": 1.9, "centre_eV": -1.83, "lower_mark_eV": -4.2, "upper_mark_eV": -0.1}, "Tl 6p": {"electrons_per_atom": 0.4, "centre_eV": -2.24, "lower_mark_eV": -3.9, "upper_mark_eV": -0.4}, "Nb 4d": {"electrons_per_atom": 2.4, "centre_eV": -3.76, "lower_mark_eV": -4.8, "upper_mark_eV": -1.7}, "V 3d": {"electrons_per_atom": 2.9, "centre_eV": -3.0, "lower_mark_eV": -4.5, "upper_mark_eV": -1.5}, "O 2p": {"electrons_per_atom": 4.8, "centre_eV": -2.1, "lower_mark_eV": -4.2, "upper_mark_eV": -0.4}}, "shares_within_0.3_eV_of_the_valence_band_top_percent": {"O 2p": 81, "Tl 6s": 14, "V 3d": 2, "Tl 6p": 1, "the rest": 1}, "shares_within_0.3_eV_of_the_conduction_band_bottom_percent": {"V 3d": 47, "Nb 4d": 36, "O 2p": 13, "Tl 6p": 1, "the rest": 3}, "shares_of_the_highest_filled_state_percent": {"O 2p": 62, "Tl 6s": 31, "V 3d": 3, "Tl 6p": 2, "the rest": 2}, "shares_of_the_lowest_empty_state_percent": {"V 3d": 49, "Nb 4d": 38, "O 2p": 10, "Tl 6p": 1, "the rest": 2}}, "structure": {"cell": {"a": 14.989, "b": 5.604, "c": 8.98}, "sites": [["Tl", "4c", 0.0971, 0.25, 0.0611], ["Nb", "4c", 0.1593, 0.25, 0.5038], ["V", "4c", 0.339, 0.25, 0.2537], ["V", "4c", 0.4386, 0.25, 0.8153], ["O", "4c", 0.0356, 0.25, 0.5822], ["O", "4c", 0.2805, 0.25, 0.4227], ["O", "4c", 0.445, 0.25, 0.2865], ["O", "4c", 0.4597, 0.25, 0.6367], ["O", "8d", 0.1237, 0.0043, 0.357], ["O", "8d", 0.1893, 0.0013, 0.6505]], "relaxed_in": "r²SCAN", "starting_structure": "a calculated one from the Materials Project"}, "ground_state": {"method": "r²SCAN", "program": "our DFT code", "energy_above_hull_meV_per_atom": 0, "magnetic_order": "none"}, "run_times": {"this_property": ["Our DFT code, r²SCAN single point with density of states (48 atoms, 45 k-points, 280-point k-mesh for the density of states): 2.4 min on 16 vCPUs (AMD EPYC)."]}}